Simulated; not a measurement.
{"formula": "Nb3W5", "space_group": "Im-3m", "property": "electric field gradients and quadrupole couplings", "method": {"name": "r²SCAN", "program": "dft", "known_error": "In our tests on 74 crystals, 83 quadrupole couplings of various elements lay typically 10% from the measured ones, and within 25% four times in five, though small ones can be far off."}, "notes": ["Spin–orbit coupling is left out, which can move the gradients at and beside W. In our tests it moved some heavy elements' by next to nothing, and Bi's in Bi₂Se₃ by over half."], "caution": "Some of these results are doubtful; see the notes after them.", "values": {"sites": null}, "structure": {"cell": {"a": 6.419}, "sites": [["Nb", "6b", 0, 0.5, 0.5], ["W", "2a", 0, 0, 0], ["W", "8c", 0.25, 0.25, 0.25]], "relaxed_in": "r²SCAN", "starting_structure": "a calculated one from the Alexandria database"}, "ground_state": {"method": "r²SCAN", "program": "dft", "energy_above_hull_meV_per_atom": 12, "magnetic_order": "none"}, "notes_on_the_results": {"notes": ["The gradients are for atoms at rest. Vzz is the tensor's principal value of largest size, in 10²¹ V/m², and η its asymmetry. C_Q is the size of eQVzz/h, for ⁹³Nb, which has spin 9/2 and Q = −320 mb (Stone, IAEA, INDC(NDS)-0833, 2021). A site's number counts its element's sites in the structure's order. None is given as a value, since a gradient at Nb didn't settle.", "The gradient at Nb didn't settle, since its Vzz of about +0.73 changes by 0.21 on a coarser mesh of k-points.", "Vzz at other sites: W1 0 by symmetry, W2 −8.48.", "At another element's site that isn't called unsure, a coarser mesh of k-points may change the gradient by up to a quarter, or by 0.04 × 10²¹ V/m² where it is small."]}, "run_times": {"this_property": ["r²SCAN single point with electric field gradients, 2 runs (8 atoms): 8 s (12×12×12 k-mesh) and 12 s (15×15×15 k-mesh) on 4 vCPUs (AMD EPYC)."]}}